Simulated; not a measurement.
{"material": "amorphous Ta₉₃Si₇ oxide", "family": "amorphous high-κ oxides", "design": {"base": "Ta", "second": "Si", "second_percent": 7, "third": null, "third_percent": 0, "fourth": null, "fourth_percent": 0, "nitrogen": 0}, "nominal_atomic_percent": {"O": 71.14, "Si": 2.02, "Ta": 26.84}, "method": "One cell of this glass, which learned potentials quenched from the melt and DFT then relaxed. One cell's values scatter about the glass's. Springs kept the hot anions from pairing. So fast a quench leaves more disorder than a real glass has, and the composition may really crystallise or unmix. VASP then calculated the cells in r²SCAN+rVV10 at one k-point, without spin. A cell counts as relaxed if no force is over 0.15 eV/Å. A learned potential proposes how the ions follow a strain or a field, and directions in which it slides are pinned. That can leave one cell's modulus a fifth too high. The moduli are Voigt's averages, an upper bound. Neighbours are counted within 1.32 times the cation's usual distance to its three nearest anions, and their means are over the cations. The mean bond length averages each kind of bond's median. The formation energy is from the elements' crystals and molecules, whose runs had their own cutoff and k-meshes, with no correction. The electrons' responses are plain r²SCAN's. The spectrum is of independent electrons on a finer mesh, with the empty bands raised by HSE06's shift. Tauc's line is fitted where α is 30,000 to 200,000 per cm, and no gap is given where it ends well below the cells' lowest transitions. The index is at 633 nm, from ε∞ in a finite field, with that spectrum's dispersion.", "check_against_measurements": {"summary": "Against measurements on dense films and bulk glasses of oxides and oxynitrides, this method's mean error, and its root-mean-square error in a change, were: density 1% low and 5% (45 cases); Young's modulus 18% low and 21% (29 cases); index 1% high and 3% (34 cases); dielectric constant κ 3% low and 37% (76 cases); Tauc gap 13% low and 23% (31 cases, and 1 with no value). Over amorphous materials of all sorts, they were 1% high and 2% for 50 bond lengths, and 1% high and 13% for 53 coordination numbers. No formation energy or thermal conductivity was compared.", "properties": {"density": {"bar": "met", "least_change_taken_as_resolved": "12%"}, "Young's modulus": {"bar": "missed, with an error in a change of 21% (23% among films), against a bar of 11% and 64% for predicting no change", "least_change_taken_as_resolved": "26%"}, "refractive index": {"bar": "missed, with an error in a change of 4.1% among films, against a bar of 3.5% and 19% for predicting no change", "least_change_taken_as_resolved": "7%"}, "dielectric constant κ": {"bar": "missed, with an error in a change of 37% (45% among films), against a bar of 15% and 90% for predicting no change", "least_change_taken_as_resolved": "57%"}, "Tauc gap": {"bar": "missed, with an error in a change of 23%, against a bar of 9% and 39% for predicting no change", "least_change_taken_as_resolved": "26%"}, "mean bond length": {"bar": "missed, with an error in a change of 2.7% among films, against a bar of 2% and 22% for predicting no change", "least_change_taken_as_resolved": "4%"}, "mean coordination number": {"bar": "missed, with an error in a change of 13% (15% among films), against a bar of 10% and 69% for predicting no change", "least_change_taken_as_resolved": "17%"}}}, "atoms_in_the_cell": {"O": 69, "Si": 2, "Ta": 26}, "density_g_per_cm3": 7.294, "youngs_modulus_gpa": 95.033, "mean_coordination": 5.321, "mean_bond_length_angstrom": 1.927, "formation_energy_ev_per_atom": -2.995, "static_dielectric_constant": 15.106, "refractive_index": 2.071, "tauc_gap_ev": 4.699, "bulk_modulus_gpa": 67.928, "shear_modulus_gpa": 37.508, "electronic_dielectric_constant": 4.118, "hse06_gap_between_levels_at_gamma_ev": 4.881, "failures": [], "structure_from_the_learned_potential": {"cubic_cell_side_angstrom": 11.026, "positions_angstrom": {"O": [[7.442, 6.063, 2.807], [5.603, 8.486, 6.56], [0.027, 8.399, 9.564], [9.121, 10.292, 5.478], [5.102, 6.81, 9.638], [10.473, 0.049, 7.631], [10.991, 3.896, 2.555], [10.815, 5.446, 0.399], [0.243, 2.876, 4.999], [3.767, 2.242, 0.046], [8.41, 0.582, 8.814], [2.598, 3.018, 3.528], [10.893, 10.679, 1.937], [10.991, 0.684, 10.359], [7.25, 5.318, 5.35], [4.729, 2.316, 2.196], [8.526, 9.674, 2.745], [7.485, 2.314, 6.821], [7.988, 7.67, 5.007], [8.87, 4.469, 7.117], [5.248, 7.053, 4.053], [5.517, 3.34, 5.749], [10.075, 6.421, 2.802], [1.148, 7.352, 1.289], [2.317, 6.559, 9.244], [9.308, 1.32, 3.575], [2.384, 8.606, 5.123], [4.613, 9.618, 4.38], [2.473, 2.173, 6.402], [2.727, 9.833, 7.858], [6.926, 10.889, 0.526], [4.921, 1.81, 7.994], [6.941, 10.809, 6.859], [6.541, 2.464, 0.023], [4.775, 10.869, 1.927], [6.081, 5.205, 0.61], [4.612, 0.047, 10.055], [2.284, 4.628, 1.328], [6.671, 4.204, 8.834], [9.206, 3.133, 9.763], [0.721, 7.981, 7.012], [0.562, 0.298, 4.618], [8.675, 8.439, 10.939], [8.495, 4.057, 1.201], [9.286, 4.219, 4.375], [10.792, 8.716, 4.179], [2.552, 9.015, 10.33], [3.033, 0.538, 3.893], [1.212, 4.667, 6.799], [5.564, 5.816, 7.0], [1.039, 3.785, 9.613], [1.448, 1.663, 1.338], [3.529, 4.247, 8.394], [6.272, 8.129, 1.628], [5.673, 1.194, 4.511], [2.196, 1.532, 8.849], [3.978, 6.942, 1.358], [4.306, 11.015, 6.605], [10.392, 6.134, 5.529], [7.311, 3.033, 3.221], [10.808, 2.75, 7.62], [1.484, 6.248, 3.835], [10.516, 6.079, 8.626], [8.648, 8.513, 8.011], [9.854, 1.927, 1.183], [4.976, 4.732, 3.122], [2.793, 9.425, 2.397], [3.374, 7.559, 7.277], [8.524, 5.8, 10.049]], "Si": [[0.047, 0.909, 0.955], [3.866, 10.397, 3.183]], "Ta": [[5.899, 1.294, 6.375], [10.415, 4.669, 9.855], [7.001, 4.156, 6.984], [10.05, 1.437, 8.897], [10.049, 10.605, 3.758], [6.277, 7.041, 5.538], [5.617, 3.04, 3.777], [2.844, 2.89, 1.591], [4.127, 6.13, 8.377], [1.795, 1.761, 4.723], [3.876, 9.183, 6.135], [1.971, 3.341, 7.974], [5.302, 1.093, 0.541], [3.662, 0.487, 8.502], [7.601, 9.311, 1.211], [5.619, 6.26, 2.159], [8.727, 10.304, 7.277], [2.692, 8.227, 0.986], [8.79, 6.118, 4.113], [0.719, 5.601, 2.185], [9.402, 7.512, 9.428], [7.332, 4.174, 10.704], [10.494, 4.191, 6.091], [0.788, 7.564, 5.115], [1.74, 8.206, 8.626], [9.264, 3.026, 2.63]]}}, "structure_relaxed_by_dft": {"cubic_cell_side_angstrom": 11.011, "positions_angstrom": {"O": [[7.426, 6.062, 2.792], [5.599, 8.465, 6.591], [0.019, 8.406, 9.541], [9.121, 10.277, 5.478], [5.126, 6.801, 9.637], [10.466, 0.04, 7.626], [10.983, 3.897, 2.554], [10.802, 5.464, 0.395], [0.282, 2.918, 4.971], [3.759, 2.224, 0.009], [8.4, 0.582, 8.798], [2.675, 3.015, 3.513], [10.868, 10.655, 1.937], [10.978, 0.655, 10.355], [7.223, 5.312, 5.334], [4.739, 2.3, 2.148], [8.503, 9.69, 2.764], [7.476, 2.318, 6.804], [7.973, 7.663, 5.005], [8.852, 4.478, 7.105], [5.213, 7.022, 4.051], [5.493, 3.336, 5.744], [10.071, 6.425, 2.804], [1.141, 7.372, 1.308], [2.329, 6.552, 9.276], [9.298, 1.334, 3.589], [2.39, 8.592, 5.111], [4.645, 9.582, 4.388], [2.495, 2.189, 6.393], [2.719, 9.813, 7.829], [6.937, 10.882, 0.497], [4.906, 1.807, 7.994], [6.933, 10.796, 6.83], [6.531, 2.451, 0.012], [4.819, 10.834, 1.945], [6.064, 5.179, 0.618], [4.608, 0.007, 10.05], [2.291, 4.642, 1.303], [6.643, 4.216, 8.824], [9.17, 3.113, 9.733], [0.715, 7.965, 6.994], [0.571, 0.328, 4.595], [8.676, 8.435, 10.954], [8.502, 4.056, 1.18], [9.261, 4.22, 4.379], [10.791, 8.719, 4.172], [2.519, 9.04, 10.299], [3.064, 0.525, 3.927], [1.224, 4.684, 6.811], [5.541, 5.804, 6.989], [1.02, 3.755, 9.622], [1.459, 1.643, 1.354], [3.526, 4.224, 8.408], [6.256, 8.121, 1.641], [5.654, 1.192, 4.488], [2.16, 1.511, 8.825], [3.967, 6.951, 1.325], [4.299, 11.004, 6.602], [10.374, 6.13, 5.524], [7.28, 3.051, 3.211], [10.793, 2.756, 7.596], [1.501, 6.218, 3.838], [10.51, 6.071, 8.621], [8.613, 8.484, 8.017], [9.852, 1.941, 1.184], [4.933, 4.724, 3.091], [2.803, 9.435, 2.395], [3.358, 7.53, 7.279], [8.507, 5.779, 10.032]], "Si": [[0.048, 0.906, 0.96], [3.894, 10.373, 3.2]], "Ta": [[5.881, 1.289, 6.36], [10.382, 4.658, 9.848], [6.978, 4.156, 6.97], [10.049, 1.433, 8.893], [10.04, 10.588, 3.76], [6.253, 7.031, 5.533], [5.575, 3.041, 3.763], [2.852, 2.893, 1.554], [4.121, 6.11, 8.4], [1.821, 1.778, 4.704], [3.876, 9.163, 6.138], [1.961, 3.327, 7.975], [5.308, 1.066, 0.537], [3.65, 0.477, 8.501], [7.59, 9.308, 1.226], [5.597, 6.264, 2.148], [8.714, 10.277, 7.277], [2.685, 8.245, 0.974], [8.773, 6.12, 4.102], [0.734, 5.601, 2.172], [9.386, 7.503, 9.439], [7.32, 4.156, 10.684], [10.489, 4.2, 6.09], [0.799, 7.547, 5.104], [1.738, 8.192, 8.619], [9.248, 3.03, 2.642]]}}, "run_times": ["melt and quench on the learned potential PET-MAD-S 1.6 (with VASP's single points, to correct its pressure), 6 runs (97 atoms): 3,258 to 5,723 s each on 4 vCPUs (AMD EPYC, Intel Xeon).", "r²SCAN+rVV10 relaxation in VASP, 6 runs (97 atoms): 533 to 844 s each on 16 vCPUs (AMD EPYC).", "r²SCAN response to a field in VASP, 4 runs (97 atoms): 1,074 to 2,638 s each on 16 vCPUs (AMD EPYC, Intel Xeon).", "r²SCAN+rVV10 force constants in VASP, 4 runs (97 atoms): 591 to 1,080 s each on 16 vCPUs (AMD EPYC).", "r²SCAN+rVV10 elastic constants in VASP, 6 runs (97 atoms): 896 to 3,107 s each on 16 vCPUs (AMD EPYC, Intel Xeon).", "HSE06 levels in VASP, 4 runs (97 atoms): 245 to 403 s each on 16 vCPUs (AMD EPYC).", "r²SCAN optical spectrum in VASP, 4 runs (97 atoms): 467 to 883 s each on 16 vCPUs (AMD EPYC, Intel Xeon)."]}